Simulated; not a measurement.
{"series": "The ions of TiClₙ(NMe2)2, in the gas", "what_changes": "the number of Cl ligands, n", "about": "These values are gathered from the members' own records, and the series may have further members that aren't given here. A pair of members is compared in the methods that have both. The methods disagree on it if two put it in opposite orders, each by more than any stated margin, and it's otherwise too close to tell if one is within that margin. Signs are counted likewise. A percentage is null where the mean size is within the margin. Agreement between methods doesn't show that they're right.", "quantities": [{"quantity": "the vertical ionisation energy, in eV", "methods_and_checks": ["Single points in PySCF, in a triple-zeta basis with diffuse functions (quadruple zeta for CCSD(T)), on ωB97X-D3(BJ) structures, with a shared spin–orbit shift and, unless the value is vertical, zero-point energy. A member may never have been made. The check that follows covers only the members that are marked as within it. On 24 measured vertical ionisation energies of transition metals' compounds (d⁰ and d¹⁰ halides and oxides, metallocenes and two carbonyls), ωB97M-V is off by a mean of 0.22 eV (2.3%), which passes the limit of 5% that was set beforehand, as do its trends."], "members": [{"member": "Ti(NMe2)2", "ωB97M-V": 5.8, "PBE0-D3(BJ)": 5.82, "r²SCAN-D4": 5.83, "B2GP-PLYP-D3(BJ)": 5.73, "CCSD(T)": 5.82}, {"member": "TiCl(NMe2)2", "ωB97M-V": 6.86, "PBE0-D3(BJ)": 6.66, "r²SCAN-D4": 6.39, "B2GP-PLYP-D3(BJ)": 6.31}, {"member": "TiCl2(NMe2)2", "ωB97M-V": 8.64, "PBE0-D3(BJ)": 8.45, "r²SCAN-D4": 8.31, "B2GP-PLYP-D3(BJ)": 8.61}], "agreement": {"margin": 0.05, "all methods": {"on_each_member's_sign": {"agree": 3, "disagree": 0}, "on_each_pair's_order": {"agree": 3, "disagree": 0}}, "PBE0-D3(BJ) against ωB97M-V": {"on_each_member's_sign": {"agree": 3, "disagree": 0}, "on_each_pair's_order": {"agree": 3, "disagree": 0}, "mean_difference": -0.123, "mean_absolute_difference_as_percent_of_the_mean_size": 1.9, "mean_absolute_difference_in_changes_between_members_as_percent_of_their_mean_size": 7.7}, "r²SCAN-D4 against ωB97M-V": {"on_each_member's_sign": {"agree": 3, "disagree": 0}, "on_each_pair's_order": {"agree": 3, "disagree": 0}, "mean_difference": -0.257, "mean_absolute_difference_as_percent_of_the_mean_size": 3.9, "mean_absolute_difference_in_changes_between_members_as_percent_of_their_mean_size": 17.6}, "B2GP-PLYP-D3(BJ) against ωB97M-V": {"on_each_member's_sign": {"agree": 3, "disagree": 0}, "on_each_pair's_order": {"agree": 3, "disagree": 0}, "mean_difference": -0.217, "mean_absolute_difference_as_percent_of_the_mean_size": 3.1, "mean_absolute_difference_in_changes_between_members_as_percent_of_their_mean_size": 18.3}}}, {"quantity": "the adiabatic ionisation energy, in eV", "methods_and_checks": ["Single points in PySCF, in a triple-zeta basis with diffuse functions (quadruple zeta for CCSD(T)), on ωB97X-D3(BJ) structures, with a shared spin–orbit shift and, unless the value is vertical, zero-point energy. A member may never have been made. Each ion has the lowest form that any start reached. Other isomers weren't searched for, and may lie lower. The check that follows covers only the members that are marked as within it. On 23 measured adiabatic ionisation energies of transition metals' compounds (small oxides, carbonyls, Cp compounds and three monofluorides), ωB97M-V is off by a mean of 0.22 eV (2.9%), which passes the limit of 5% that was set beforehand, as do its trends."], "members": [{"member": "Ti(NMe2)2", "ωB97M-V": 5.7, "PBE0-D3(BJ)": 5.73, "r²SCAN-D4": 5.77, "B2GP-PLYP-D3(BJ)": 5.66, "CCSD(T)": 5.75}, {"member": "TiCl(NMe2)2", "ωB97M-V": 6.67, "PBE0-D3(BJ)": 6.51, "r²SCAN-D4": 6.29, "B2GP-PLYP-D3(BJ)": 6.21}, {"member": "TiCl2(NMe2)2", "note": "In the reference determinant of B2GP-PLYP-D3(BJ), TiCl2(NMe2)2⁺ is a mixture of spins (⟨S²⟩ is 1.12, against 0.75 for a pure doublet), which makes B2GP-PLYP-D3(BJ) less sure.", "ωB97M-V": 7.91, "PBE0-D3(BJ)": 7.69, "r²SCAN-D4": 7.56, "B2GP-PLYP-D3(BJ)": 8.22}], "agreement": {"margin": 0.05, "all methods": {"on_each_member's_sign": {"agree": 3, "disagree": 0}, "on_each_pair's_order": {"agree": 3, "disagree": 0}}, "PBE0-D3(BJ) against ωB97M-V": {"on_each_member's_sign": {"agree": 3, "disagree": 0}, "on_each_pair's_order": {"agree": 3, "disagree": 0}, "mean_difference": -0.117, "mean_absolute_difference_as_percent_of_the_mean_size": 2.0, "mean_absolute_difference_in_changes_between_members_as_percent_of_their_mean_size": 11.3}, "r²SCAN-D4 against ωB97M-V": {"on_each_member's_sign": {"agree": 3, "disagree": 0}, "on_each_pair's_order": {"agree": 3, "disagree": 0}, "mean_difference": -0.22, "mean_absolute_difference_as_percent_of_the_mean_size": 3.9, "mean_absolute_difference_in_changes_between_members_as_percent_of_their_mean_size": 20.4}, "B2GP-PLYP-D3(BJ) against ωB97M-V": {"on_each_member's_sign": {"agree": 3, "disagree": 0}, "on_each_pair's_order": {"agree": 3, "disagree": 0}, "mean_difference": -0.0633, "mean_absolute_difference_as_percent_of_the_mean_size": 4.0, "mean_absolute_difference_in_changes_between_members_as_percent_of_their_mean_size": 34.8}}}, {"quantity": "the adiabatic electron affinity, in eV", "methods_and_checks": ["Single points in PySCF, in a triple-zeta basis with diffuse functions (quadruple zeta for CCSD(T)), on ωB97X-D3(BJ) structures, with a shared spin–orbit shift and, unless the value is vertical, zero-point energy. A member may never have been made. Each ion has the lowest form that any start reached. Other isomers weren't searched for, and may lie lower. The check that follows covers only the members that are marked as within it. On 36 measured adiabatic electron affinities of transition metals' compounds (mostly oxides and carbonyls, with only two halides), ωB97M-V is off by a mean of 0.20 eV (9.8%), which passes the limit of 12% that was set beforehand, as do its trends."], "members": [{"member": "Ti(NMe2)2", "note": "In the reference determinant of CCSD(T), Ti(NMe2)2⁻ is a mixture of spins (⟨S²⟩ is 1.24, against 0.75 for a pure doublet), which makes CCSD(T) and B2GP-PLYP-D3(BJ) less sure.", "ωB97M-V": 0.4, "PBE0-D3(BJ)": 0.25, "r²SCAN-D4": 0.19, "B2GP-PLYP-D3(BJ)": 0.18, "CCSD(T)": 0.44}, {"member": "TiCl(NMe2)2", "note": "The singlet of TiCl(NMe2)2⁻ lies too close to its triplet to be sure of its spin.", "ωB97M-V": 0.62, "PBE0-D3(BJ)": 0.58, "r²SCAN-D4": 0.47, "B2GP-PLYP-D3(BJ)": 0.45}, {"member": "TiCl2(NMe2)2", "ωB97M-V": 1.64, "PBE0-D3(BJ)": 1.43, "r²SCAN-D4": 1.13, "B2GP-PLYP-D3(BJ)": 1.17}], "agreement": {"margin": 0.05, "all methods": {"on_each_member's_sign": {"agree": 3, "disagree": 0}, "on_each_pair's_order": {"agree": 3, "disagree": 0}}, "PBE0-D3(BJ) against ωB97M-V": {"on_each_member's_sign": {"agree": 3, "disagree": 0}, "on_each_pair's_order": {"agree": 3, "disagree": 0}, "mean_difference": -0.133, "mean_absolute_difference_as_percent_of_the_mean_size": 15.0, "mean_absolute_difference_in_changes_between_members_as_percent_of_their_mean_size": 13.7}, "r²SCAN-D4 against ωB97M-V": {"on_each_member's_sign": {"agree": 3, "disagree": 0}, "on_each_pair's_order": {"agree": 3, "disagree": 0}, "mean_difference": -0.29, "mean_absolute_difference_as_percent_of_the_mean_size": 32.7, "mean_absolute_difference_in_changes_between_members_as_percent_of_their_mean_size": 29.0}, "B2GP-PLYP-D3(BJ) against ωB97M-V": {"on_each_member's_sign": {"agree": 3, "disagree": 0}, "on_each_pair's_order": {"agree": 3, "disagree": 0}, "mean_difference": -0.287, "mean_absolute_difference_as_percent_of_the_mean_size": 32.3, "mean_absolute_difference_in_changes_between_members_as_percent_of_their_mean_size": 24.2}}}, {"quantity": "the peak of the total cross section for ionisation by electrons, in Å²", "methods_and_checks": ["The binary-encounter-Bethe (BEB) model, on PySCF's Hartree–Fock orbitals with its threshold moved to DFT's ionisation energy, or on G₀W₀'s levels from ωB97X-D3(BJ). Both have core potentials beyond Ne. On 1 measured peak cross section of a transition metal's compound, BEB on Hartree–Fock's levels is off by 0.30 Å² (2.0%), but that is too few to judge."], "members": [{"member": "Ti(NMe2)2", "BEB on Hartree–Fock's levels": 19.9, "BEB on G₀W₀'s levels": 23.0}, {"member": "TiCl(NMe2)2", "BEB on Hartree–Fock's levels": 21.8, "BEB on G₀W₀'s levels": 24.9}, {"member": "TiCl2(NMe2)2", "BEB on Hartree–Fock's levels": 24.1, "BEB on G₀W₀'s levels": 27.7}], "agreement": {"BEB on G₀W₀'s levels against BEB on Hartree–Fock's levels": {"on_each_member's_sign": {"agree": 3, "disagree": 0}, "on_each_pair's_order": {"agree": 3, "disagree": 0}, "mean_difference": 3.27, "mean_absolute_difference_as_percent_of_the_mean_size": 14.9, "mean_absolute_difference_in_changes_between_members_as_percent_of_their_mean_size": 11.9}}}, {"quantity": "the mean static electronic polarisability, in Å³", "methods_and_checks": ["ωB97M-V without its VV10 term, in PySCF, with all electrons in x2c-TZVPPall and diffuse functions. The polarisability is the electronic part alone, from the dipole in small static fields. The check that follows covers only the members that are marked as within it. On 16 measured polarisabilities (of hydrides, halides, three metallocenes and OsO4), ωB97M-V is off by a mean of 0.31 Å³ (3.6%), which passes the limit of 6% that was set beforehand, as do its trends."], "members": [{"member": "Ti(NMe2)2", "ωB97M-V": 20.0}, {"member": "TiCl(NMe2)2", "ωB97M-V": 18.6}, {"member": "TiCl2(NMe2)2", "ωB97M-V": 20.6}]}]}